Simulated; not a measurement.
{"material": "Pnnm CuSe₂(101) on P-62m TaN(11-20)", "family": "joints between two conductors", "design": {"substrate": "TaN", "film": "CuSe2", "fit": 1}, "method": "One abrupt interface between two stoichiometric slabs in vacuum, at 0 K, with the film strained to the substrate. Indices are on the axes of each space group's standard setting. Each crystal was relaxed beforehand in r²SCAN+rVV10 in VASP. The learned potential PET-MAD ranked its faces and endings, and with D3 chose the arrangement, and but for magnetic metals and some other magnets set the film's thinning and inner displacements and each slab's far face, which DFT holds as they are. r²SCAN+rVV10 in our DFT code (PAW, 480 eV, dipole correction) relaxed up to 6 Å on each side of the interface, and the same atoms of each slab alone, for up to three pairs of endings. The values are those of the pair with the highest work of separation less the cost of its two cuts, which is the potential's. That pair's bare substrate is then looked up in a table, made once beforehand, of the slabs that this library's calculations relaxed for the same cut of that face. The lowest in the same cell and on the same k-mesh is taken, unless one on another mesh, or in a smaller cell that tiles this one, is clearly lower. Any with more paired anions is passed over. The table's slab is run as it stands, in this cell and on this k-mesh, and here it's 0.43 J/m² lower than the search's own. So the work of separation, the substrate's bare levels and the contact potential are that slab's. The bare film is the search's own, and may not be its lowest. The film is then joined to that slab again, as it is wherever under 0.5 J/m² of work is left. On that build the new cell ends 0.33 J/m² below the first, so it's reported, and its positions from the learned potential are that placing's. The single points of both bare slabs are then that build's too.", "check_against_measurements": {"summary": "The works were compared with published values for 30 pairs. The 6 pairs of solid elements, whose values rest on estimated surface energies, were 0.27 J/m² off (root mean square), but the 24 of a metal on a carbide, nitride or boride, mostly measured as liquid drops and then raised by 28% (the median by which the solid metals' calculated surface energies exceed their liquids' measured surface tensions), were 1.3 J/m² too high on average, and their differences hardly beat predicting none (1.15 against 1.26 J/m²). The work functions of 41 faces, nearly all of elements, were 0.31 eV off, and 0.11 eV too low on average. Works between other compounds, and the distance, are unchecked. About a fifth of the library was added after this comparison: most of its magnets, ordered alloys and semimetals, every crystal of over 24 atoms, and those with Pr, Nd or a noble gas.", "properties": {"work of separation": {"bar": "missed, with an error in a change of 1.18 J/m², against a bar of 0.45 and 1.44 for predicting no change", "least_change_taken_as_resolved": "1.45 J/m²"}, "contact potential": {"bar": "missed, with an error in a change of 0.41 eV, against a bar of 0.30 and 0.82 for predicting no change", "least_change_taken_as_resolved": "0.45 eV"}}}, "warnings": ["Nothing tests how far the two crystals would react in time, or whether this interface could be grown. Other faces, endings or oxygen contents can give very different values."], "caution": "Some of these results are doubtful; see the notes after them.", "substrate": {"formula": "TaN", "space_group": "P-62m", "lattice_lengths_A": [5.193, 5.193, 2.905], "face": "(11-20)", "cells_in_the_ending": 1, "outer_planes_before_relaxing": "N₂, N at 0.5 Å, Ta₃ at 1.0 Å, N₂ at 2.6 Å", "on_the_relaxed_bare_face": "each element's outermost atom lies at a depth of 0.0 Å for N and 0.6 Å for Ta", "bare_work_function_eV": 5.07}, "film": {"formula": "CuSe2", "space_group": "Pnnm", "lattice_lengths_A": [5.006, 6.195, 3.737], "face": "(101)", "cells_in_the_ending": 1, "outer_planes_before_relaxing": "Se₂, Cu₂ at 0.6 Å, Se₂ at 1.1 Å, Se₂ at 3.0 Å", "on_the_relaxed_bare_face": "each element's outermost atom lies at a depth of 0.0 Å for Se and 0.7 Å for Cu", "note": "The lattice lengths are the unstrained crystal's, and the bare levels the strained film's.", "bare_work_function_eV": 5.26}, "fit": "2 cells of CuSe₂(101) on 3 of TaN(11-20), with [11-1] along [0001], in 78.4 Å² and 138 atoms; the film is strained by +2.3% and −1.0% in the plane and −0.7% along its normal", "values": {"work_of_separation_J_per_m2": 0.49, "shortest_distance_across_A": 2.93, "contact_potential_eV": 0.19}, "standard_errors": {}, "definitions": {"work_of_separation_J_per_m2": "The energy to part the interface into two relaxed slabs, with the film still strained.", "shortest_distance_across_A": "The shortest distance between an atom of the substrate and one of the film.", "contact_potential_eV": "The film's work function less the substrate's, on the bare faces that join."}, "search": ["the learned potential PET-MAD, with D3's dispersion, relaxed 32 placings, and has a work of separation of 0.78 J/m² for the first joined cell, against its own bare slabs", "TaN ends, before relaxing and in one cell of its face, in N₂, N at 0.5 Å, Ta₃ at 1.0 Å, N₂ at 2.6 Å", "CuSe₂ ends, before relaxing and in one cell of its face, in Se₂, Cu₂ at 0.6 Å, Se₂ at 1.1 Å, Se₂ at 3.0 Å"], "other_endings": [], "bonding": "shortest distance across 2.93 Å (Se–N, the film's atom first); contacts within 1.17 times their covalent radii and 0.7 Å of both atoms' shortest: Se–Ta 2.6 per nm² at 2.93–2.97 Å", "structure": {"cell_A": [[8.715, 0.0, 0.0], [0.0, 8.994, 0.0], [0.0, 0.0, 38.4]], "symbols": "Ta Ta Ta N N N Ta Ta Ta N N N Ta Ta Ta N N N Ta Ta Ta N N N Ta Ta Ta N N N Ta Ta Ta N N N Ta Ta Ta N N N Ta Ta Ta N N N Ta Ta Ta N N N Ta Ta Ta N N N Ta Ta Ta N N N Ta Ta Ta N N N Ta Ta Ta N N N Ta Ta Ta N N N Ta Ta Ta N N N Se Se Cu Cu Se Se Se Se Cu Cu Se Se Se Se Cu Cu Se Se Se Se Cu Cu Se Se Se Se Cu Cu Se Se Se Se Cu Cu Se Se Se Se Cu Cu Se Se Se Se Cu Cu Se Se", "substrate_atoms": 90, "positions_from_the_learned_potential_A": [[0.0, 0.01, 7.27], [1.45, 6.02, 7.61], [1.45, 3.0, 7.62], [0.0, 4.51, 7.52], [8.71, 7.41, 8.46], [0.0, 1.61, 8.46], [8.71, 4.5, 9.9], [1.46, 1.49, 10.06], [1.45, 7.51, 10.06], [0.0, 0.0, 10.62], [0.0, 2.79, 11.01], [0.0, 6.21, 11.0], [0.0, 0.0, 12.62], [1.45, 6.0, 12.62], [1.45, 3.0, 12.62], [0.0, 4.5, 13.18], [0.0, 7.23, 13.64], [0.0, 1.77, 13.64], [0.0, 4.5, 15.21], [1.45, 1.51, 15.23], [1.45, 7.48, 15.23], [0.0, 8.99, 16.03], [0.0, 2.75, 16.19], [0.0, 6.24, 16.19], [7.26, 8.99, 17.83], [1.45, 6.04, 17.79], [1.45, 2.96, 17.79], [8.71, 4.5, 18.32], [8.71, 7.51, 18.44], [0.0, 1.49, 18.44], [2.91, 0.01, 7.27], [4.36, 6.02, 7.61], [4.36, 3.0, 7.62], [2.91, 4.51, 7.52], [2.9, 7.41, 8.46], [2.91, 1.61, 8.46], [2.9, 4.5, 9.9], [4.36, 1.49, 10.06], [4.36, 7.51, 10.06], [2.91, 0.0, 10.62], [2.91, 2.79, 11.01], [2.91, 6.21, 11.0], [2.9, 0.0, 12.62], [4.36, 6.0, 12.62], [4.36, 3.0, 12.62], [2.9, 4.5, 13.18], [2.9, 7.23, 13.64], [2.9, 1.77, 13.64], [2.91, 4.5, 15.21], [4.36, 1.51, 15.23], [4.36, 7.48, 15.23], [2.9, 8.99, 16.03], [2.9, 2.75, 16.19], [2.9, 6.24, 16.19], [1.45, 8.99, 17.83], [4.36, 6.04, 17.79], [4.36, 2.96, 17.79], [2.9, 4.5, 18.32], [2.9, 7.51, 18.44], [2.9, 1.49, 18.44], [5.81, 0.01, 7.27], [7.26, 6.02, 7.61], [7.26, 3.0, 7.62], [5.81, 4.51, 7.52], [5.81, 7.41, 8.46], [5.81, 1.61, 8.46], [5.81, 4.5, 9.9], [7.26, 1.49, 10.06], [7.26, 7.51, 10.06], [5.81, 0.0, 10.62], [5.81, 2.79, 11.01], [5.81, 6.21, 11.0], [5.81, 0.0, 12.62], [7.26, 6.0, 12.62], [7.26, 3.0, 12.62], [5.81, 4.5, 13.18], [5.81, 7.23, 13.64], [5.81, 1.77, 13.64], [5.81, 4.5, 15.21], [7.26, 1.51, 15.23], [7.26, 7.48, 15.23], [5.81, 8.99, 16.03], [5.81, 2.75, 16.19], [5.81, 6.24, 16.19], [4.36, 8.99, 17.83], [7.26, 6.04, 17.79], [7.26, 2.96, 17.79], [5.81, 4.5, 18.32], [5.81, 7.51, 18.44], [5.81, 1.49, 18.44], [7.62, 1.37, 31.13], [6.57, 4.79, 31.1], [5.41, 6.89, 30.34], [5.59, 2.58, 30.36], [3.3, 3.7, 30.14], [4.35, 0.26, 30.11], [6.11, 2.95, 28.01], [5.05, 6.38, 27.99], [8.33, 4.16, 27.6], [3.9, 4.09, 27.62], [6.14, 0.82, 26.99], [2.81, 1.86, 27.0], [4.58, 4.51, 25.16], [7.93, 3.5, 25.15], [6.76, 5.67, 24.52], [6.85, 1.26, 24.51], [4.64, 2.4, 24.14], [5.68, 7.94, 24.16], [7.44, 1.63, 22.01], [6.39, 5.08, 22.03], [5.31, 7.45, 21.78], [5.14, 2.78, 21.77], [3.11, 3.95, 21.04], [4.19, 0.56, 21.09], [3.26, 5.87, 31.13], [2.21, 0.3, 31.1], [1.06, 2.39, 30.34], [1.23, 7.08, 30.36], [7.65, 8.2, 30.14], [8.7, 4.75, 30.11], [1.75, 7.45, 28.01], [0.69, 1.88, 27.99], [3.97, 8.65, 27.6], [8.26, 8.59, 27.62], [1.78, 5.32, 26.99], [7.16, 6.36, 27.0], [0.22, 0.01, 25.16], [3.57, 8.0, 25.15], [2.4, 1.18, 24.52], [2.49, 5.75, 24.51], [0.28, 6.9, 24.14], [1.32, 3.44, 24.16], [3.09, 6.13, 22.01], [2.04, 0.58, 22.03], [0.95, 2.96, 21.78], [0.78, 7.28, 21.77], [7.47, 8.45, 21.04], [8.55, 5.06, 21.09]], "relaxed_positions_A": [[0.0, 0.01, 7.27], [1.45, 6.02, 7.61], [1.45, 3.0, 7.62], [0.0, 4.51, 7.52], [8.71, 7.41, 8.46], [0.0, 1.61, 8.46], [8.71, 4.5, 9.9], [1.46, 1.49, 10.06], [1.45, 7.51, 10.06], [0.0, 0.0, 10.62], [0.0, 2.79, 11.01], [0.0, 6.21, 11.0], [0.0, 0.0, 12.62], [1.45, 6.0, 12.62], [1.45, 3.0, 12.62], [0.0, 4.5, 13.18], [0.0, 7.23, 13.64], [0.0, 1.77, 13.64], [-0.01, 4.5, 15.21], [1.45, 1.5, 15.22], [1.45, 7.5, 15.22], [0.0, 9.0, 16.04], [-0.0, 2.74, 16.18], [-0.0, 6.25, 16.18], [7.27, 8.99, 17.96], [1.46, 6.05, 17.76], [1.45, 2.95, 17.77], [8.73, 4.49, 18.25], [8.74, 7.48, 18.43], [0.02, 1.51, 18.45], [2.91, 0.01, 7.27], [4.36, 6.02, 7.61], [4.36, 3.0, 7.62], [2.91, 4.51, 7.52], [2.9, 7.41, 8.46], [2.91, 1.61, 8.46], [2.9, 4.5, 9.9], [4.36, 1.49, 10.06], [4.36, 7.51, 10.06], [2.91, 0.0, 10.62], [2.91, 2.79, 11.01], [2.91, 6.21, 11.0], [2.9, 0.0, 12.62], [4.36, 6.0, 12.62], [4.36, 3.0, 12.62], [2.9, 4.5, 13.18], [2.9, 7.23, 13.64], [2.9, 1.77, 13.64], [2.91, 4.5, 15.21], [4.36, 1.5, 15.23], [4.36, 7.5, 15.23], [2.9, 9.0, 16.04], [2.91, 2.75, 16.17], [2.91, 6.26, 16.17], [1.45, 9.0, 17.82], [4.36, 6.05, 17.78], [4.36, 2.96, 17.78], [2.9, 4.51, 18.24], [2.89, 7.49, 18.44], [2.88, 1.52, 18.42], [5.81, 0.01, 7.27], [7.26, 6.02, 7.61], [7.26, 3.0, 7.62], [5.81, 4.51, 7.52], [5.81, 7.41, 8.46], [5.81, 1.61, 8.46], [5.81, 4.5, 9.9], [7.26, 1.49, 10.06], [7.26, 7.51, 10.06], [5.81, 0.0, 10.62], [5.81, 2.79, 11.01], [5.81, 6.21, 11.0], [5.81, 0.0, 12.62], [7.26, 6.0, 12.62], [7.26, 3.0, 12.62], [5.81, 4.5, 13.18], [5.81, 7.23, 13.64], [5.81, 1.77, 13.64], [5.81, 4.5, 15.21], [7.26, 1.5, 15.23], [7.26, 7.5, 15.24], [5.81, 9.0, 16.05], [5.81, 2.75, 16.19], [5.81, 6.25, 16.19], [4.34, 9.01, 17.95], [7.26, 6.03, 17.78], [7.26, 2.95, 17.78], [5.81, 4.5, 18.32], [5.8, 7.47, 18.47], [5.81, 1.52, 18.47], [7.61, 1.33, 31.02], [6.56, 4.76, 30.99], [5.4, 6.85, 30.23], [5.58, 2.54, 30.25], [3.28, 3.66, 30.03], [4.34, 0.22, 30.0], [6.1, 2.92, 27.9], [5.04, 6.34, 27.88], [8.32, 4.12, 27.49], [3.89, 4.05, 27.51], [6.12, 0.79, 26.88], [2.8, 1.83, 26.89], [4.55, 4.47, 25.04], [7.92, 3.43, 25.06], [6.75, 5.65, 24.49], [6.83, 1.19, 24.42], [4.62, 2.33, 24.04], [5.67, 7.92, 24.04], [7.42, 1.67, 21.93], [6.37, 5.09, 22.07], [5.32, 7.3, 21.63], [5.14, 2.61, 21.66], [3.11, 3.75, 21.1], [4.25, 0.34, 20.9], [3.25, 5.83, 31.02], [2.2, 0.26, 30.99], [1.04, 2.35, 30.23], [1.22, 7.04, 30.25], [7.64, 8.16, 30.03], [8.69, 4.72, 30.0], [1.74, 7.41, 27.9], [0.68, 1.85, 27.88], [3.96, 8.62, 27.49], [8.25, 8.55, 27.51], [1.77, 5.28, 26.88], [7.15, 6.32, 26.89], [0.23, -0.03, 25.05], [3.56, 7.98, 25.02], [2.38, 1.11, 24.35], [2.47, 5.74, 24.38], [0.27, 6.87, 23.97], [1.31, 3.36, 24.04], [3.08, 6.01, 21.85], [2.0, 0.44, 21.72], [0.89, 2.87, 21.67], [0.81, 7.28, 21.58], [7.41, 8.55, 20.85], [8.49, 5.09, 21.11]], "largest_force_eV_per_A": 0.045}, "notes_on_the_results": {"warnings": ["The joined cell has rearranged, moving an atom of Ta in TaN by 1.5 Å, and another search could end elsewhere.", "Alone, the slab of TaN has rearranged, moving an atom of Ta by 1.5 Å, much as in the joined cell. Its bare levels are that slab's, and the work is measured against it.", "The comparison with measurements had each search's own bare slabs and joined cell, so it doesn't test a work that is found this way."]}, "run_times": ["structure search with the learned potential PET-MAD and D3 (138 atoms): 199 s on 16 vCPUs (AMD EPYC).", "r²SCAN+rVV10 relaxation of a slab in our DFT code, 3 runs (48 to 138 atoms): 49 to 360 s each on 16 vCPUs (AMD EPYC, Intel Xeon).", "r²SCAN+rVV10 single point of a slab in our DFT code, 3 runs (48 to 138 atoms): 40 to 253 s each on 16 vCPUs (AMD EPYC).", "r²SCAN+rVV10 single point of the table's slab in our DFT code (90 atoms): 218 s on 16 vCPUs (Intel Xeon).", "r²SCAN+rVV10 single point of a slab in our DFT code, 3 runs (90 to 138 atoms): 84 to 591 s each on 16 vCPUs (AMD EPYC, Intel Xeon).", "r²SCAN+rVV10 single point of a slab in our DFT code (48 atoms): 82 s on 8 vCPUs (AMD EPYC).", "search of a film's placings with the learned potential PET-MAD and D3 (138 atoms): 97 s on 16 vCPUs (AMD EPYC).", "r²SCAN+rVV10 relaxation of a slab in our DFT code (138 atoms): 351 s on 16 vCPUs (Intel Xeon)."]}